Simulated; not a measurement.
{"formula": "Sc2Cu2Ga", "space_group": "P4/mbm", "property": "relaxed structure and formation energy", "method": {"name": "r²SCAN", "program": "dft", "known_error": "On alloys and other crystals with few anions or none in our tests, it missed measured formation enthalpies by 0.05 eV per atom and volumes by 1.5% on average. Its competing phases and elements may have used any of our builds. Put on one zero, their energies agreed within 0.13 meV per atom in nine of ten, but about one magnetic run in fifty ended in another state."}, "notes": ["A learned potential took the relaxation's first steps, and DFT finished it. No distortion of lower symmetry was looked for, except any that an order of spins or orbitals brings, so the crystal may be unstable against one.", "The hull is built from a list of measured and predicted phases of these elements, in the same method. Most of those were relaxed by a learned potential and then loosely by DFT, which in a few left the potential's cell as it was.", "In our tests the cohesive energies of 22 transition metals missed by 0.4 eV per atom on average, and a compound carries its elements' errors in proportion.", "The states at the Fermi level are averaged over about 0.1 eV.", "The formation energy is relative to hcp Sc (ferromagnetic in r²SCAN, unlike the real metal; the moments lower that metal by about 40 meV per Sc atom), fcc Cu and α-Ga.", "Our list of phases has no other structure of this formula, so none was compared."], "values": {"formation_energy_eV_per_atom": -0.397, "energy_above_hull_meV_per_atom": 47, "cohesive_energy_eV_per_atom": 4.13, "band_gap_eV": 0.0, "states_at_fermi_level_per_eV_per_atom": 0.7, "unenhanced_sommerfeld_coefficient_mJ_per_K2_per_mol_of_atoms": 1.64, "density_g_per_cm3": 5.68, "volume_Å3_per_atom": 16.75, "magnetic_order": "none", "dimensions_of_bonding": 3, "is_polar": false, "nearest_neighbours_Å": {"Cu–Cu": 2.46, "Sc–Cu": 2.64, "Cu–Ga": 2.74}, "neighbours": {"Sc": "6 Cu (2 at 2.64 and 4 at 2.72 Å), 4 Ga at 3.10 Å and 3 Sc (1 at 3.38 and 2 at 3.49 Å)", "Cu": "1 Cu at 2.46 Å, 6 Sc (2 at 2.64 and 4 at 2.72 Å) and 2 Ga at 2.74 Å", "Ga": "4 Cu at 2.74 Å and 8 Sc at 3.10 Å"}, "shortest_distances_of_other_pairs_Å": {"Ga–Ga": 3.49}, "lowest_mixture_of_other_formulas": [{"formula": "ScCuGa", "space_group": "Imm2", "share_of_atoms": 0.6, "formation_energy_eV_per_atom": -0.561, "structure_is_from": "Alexandria"}, {"formula": "ScCu", "space_group": "Pm-3m", "share_of_atoms": 0.4, "formation_energy_eV_per_atom": -0.27, "structure_is_from": "the Materials Project"}], "energy_above_that_mixture_meV_per_atom": 47}, "structure": {"cell": {"a": 6.928, "c": 3.49}, "sites": [["Sc", "4g", 0.1725, 0.6725, 0], ["Cu", "4h", 0.3746, 0.8746, 0.5], ["Ga", "2b", 0, 0, 0.5]], "relaxed_in": "r²SCAN", "before_relaxation": {"source": "a calculated one from the Alexandria database", "space_group": "P4/mbm", "cell": {"a": 7.019, "c": 3.48}, "sites": [["Sc", "4g", 0.1703, 0.6703, 0], ["Cu", "4h", 0.374, 0.874, 0.5], ["Ga", "2b", 0, 0, 0.5]]}}, "notes_on_the_results": {"notes": ["The relaxed crystal is itself among the listed phases, one built by analogy with a form of Sc₂Cu₂In.", "No lower state came from starting with parallel or opposed spins. The first, coarse run had moments, which died in the relaxation."]}, "run_times": {"relaxation_and_ground_state": ["The learned potential PET-MAD, first guess at the structure, which DFT may not use (10 atoms): 9 s on 4 vCPUs (AMD EPYC).", "r²SCAN single point, 11 runs: from 9 s (10 atoms, 180 k-points, light settings) to 33 s (20 atoms, 96 k-points, spin-polarised, light settings) on 4 vCPUs (AMD EPYC), summing to 3.5 min.", "r²SCAN single point (20 atoms, 96 k-points, spin-polarised, light settings): 16 s on 16 vCPUs (AMD EPYC).", "r²SCAN relaxation, 2 runs (10 atoms, 216 k-points, spin-polarised, 5 steps): 13 to 14 s each on 16 vCPUs (AMD EPYC).", "r²SCAN single point with band energies (10 atoms, 252 k-points, bands at 148 k-points): 10 s on 16 vCPUs (AMD EPYC).", "Together these used 29 vCPU-minutes."]}}